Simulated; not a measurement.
{"material": "amorphous In₄₀Ga₂₆Sn₂₃Zn₁₁ oxide", "family": "amorphous oxide semiconductors", "design": {"base": "In", "second": "Zn", "second_percent": 11, "third": "Sn", "third_percent": 23, "fourth": "Ga", "fourth_percent": 26}, "nominal_atomic_percent": {"Ga": 10.16, "In": 15.62, "O": 60.94, "Sn": 8.98, "Zn": 4.3}, "method": "One cell of this glass, which learned potentials quenched from the melt and DFT then relaxed. One cell's values scatter about the glass's. Springs kept the hot anions from pairing. So fast a quench leaves more disorder than a real glass has, and the composition may really crystallise or unmix. VASP then calculated the cells in r²SCAN+rVV10 at one k-point, without spin. A cell counts as relaxed if no force is over 0.15 eV/Å. A learned potential proposes how the ions follow a strain or a field, and directions in which it slides are pinned. That can leave one cell's modulus a fifth too high. The moduli are Voigt's averages, an upper bound. Neighbours are counted within 1.32 times the cation's usual distance to its three nearest anions, and their means are over the cations. The mean bond length averages each kind of bond's median. The formation energy is from the elements' crystals and molecules, whose runs had their own cutoff and k-meshes, with no correction. The electrons' responses are plain r²SCAN's. ε∞ is from our DFT code, by perturbation theory on a 3×3×3 mesh, with the cells as VASP had relaxed them. The ions' part of κ is VASP's, with Born charges from a finite field at one k-point. The spectrum is VASP's, of independent electrons on a 3×3×3 mesh, with the empty bands raised by HSE06's shift. Tauc's line is fitted where α is 30,000 to 200,000 per cm, and no gap is given where it ends well below the cells' lowest transitions. The index is at 633 nm, from our DFT code's ε∞, with that spectrum's dispersion.", "check_against_measurements": {"summary": "Against measurements on dense films and bulk glasses of oxides and oxynitrides, this method's mean error, and its root-mean-square error in a change, were: density 1% low and 5% (45 cases); Young's modulus 18% low and 21% (29 cases); index 1% high and 3% (34 cases); dielectric constant κ 3% low and 37% (76 cases); Tauc gap 13% low and 23% (31 cases, and 1 with no value). Over amorphous materials of all sorts, they were 1% high and 2% for 50 bond lengths, and 1% high and 13% for 53 coordination numbers. No formation energy or thermal conductivity was compared. Those cases had ε∞ from VASP's finite field at one k-point, so the index and κ with our DFT code's ε∞ haven't been compared with measurements.", "properties": {"density": {"bar": "met", "least_change_taken_as_resolved": "12%"}, "Young's modulus": {"bar": "missed, with an error in a change of 21% (23% among films), against a bar of 11% and 64% for predicting no change", "least_change_taken_as_resolved": "26%"}, "refractive index": {"bar": "missed, with an error in a change of 4.1% among films, against a bar of 3.5% and 19% for predicting no change", "least_change_taken_as_resolved": "7%"}, "dielectric constant κ": {"bar": "missed, with an error in a change of 37% (45% among films), against a bar of 15% and 90% for predicting no change", "least_change_taken_as_resolved": "57%"}, "mean bond length": {"bar": "missed, with an error in a change of 2.7% among films, against a bar of 2% and 22% for predicting no change", "least_change_taken_as_resolved": "4%"}, "mean coordination number": {"bar": "missed, with an error in a change of 13% (15% among films), against a bar of 10% and 69% for predicting no change", "least_change_taken_as_resolved": "17%"}}}, "atoms_in_the_cell": {"Ga": 10, "In": 16, "O": 62, "Sn": 9, "Zn": 5}, "density_g_per_cm3": 6.311, "youngs_modulus_gpa": 113.649, "mean_coordination": 5.1, "mean_bond_length_angstrom": 2.047, "formation_energy_ev_per_atom": -1.81, "static_dielectric_constant": 14.514, "refractive_index": 2.1, "bulk_modulus_gpa": 115.81, "shear_modulus_gpa": 42.519, "electronic_dielectric_constant": 4.19, "hse06_gap_between_levels_at_gamma_ev": 2.428, "failures": [], "structure_from_the_learned_potential": {"cubic_cell_side_angstrom": 10.922, "positions_angstrom": {"Ga": [[2.331, 1.289, 6.739], [1.798, 8.166, 2.617], [2.198, 3.292, 10.219], [2.79, 0.144, 0.776], [8.024, 0.991, 5.379], [0.148, 9.717, 5.252], [9.77, 7.314, 3.2], [5.559, 9.771, 5.643], [8.158, 8.268, 9.327], [9.476, 5.982, 10.166]], "In": [[4.168, 4.319, 7.697], [9.943, 0.271, 7.84], [9.679, 0.531, 2.874], [1.808, 9.492, 8.322], [2.606, 10.823, 3.713], [4.949, 8.618, 0.128], [5.955, 5.551, 10.594], [0.872, 4.845, 1.988], [7.665, 0.21, 10.296], [0.014, 9.279, 0.1], [0.238, 6.427, 6.12], [7.657, 3.149, 9.197], [5.682, 7.052, 7.484], [1.578, 6.349, 9.547], [10.761, 1.845, 0.147], [4.389, 0.935, 9.22]], "O": [[2.706, 1.578, 4.943], [5.858, 5.513, 3.315], [0.434, 10.627, 3.682], [6.629, 5.55, 6.04], [0.731, 2.644, 9.251], [1.903, 8.721, 4.466], [6.985, 2.607, 5.809], [2.229, 6.491, 1.925], [9.487, 2.412, 1.927], [0.715, 3.445, 3.713], [1.523, 7.934, 6.95], [9.291, 10.322, 5.896], [8.452, 10.018, 8.68], [1.85, 8.282, 10.076], [4.286, 3.971, 5.509], [8.072, 7.614, 2.631], [10.086, 7.926, 5.024], [4.494, 4.515, 0.815], [8.966, 1.785, 10.117], [4.664, 10.641, 4.333], [6.951, 9.17, 10.569], [2.833, 9.504, 1.967], [0.957, 0.243, 0.903], [0.024, 8.179, 2.057], [5.977, 9.405, 2.175], [3.185, 10.906, 7.787], [3.318, 1.903, 10.683], [1.331, 3.172, 0.912], [9.072, 4.699, 8.725], [0.883, 10.806, 6.628], [9.953, 7.798, 9.757], [7.389, 4.016, 0.254], [6.066, 4.53, 8.66], [0.517, 5.519, 7.964], [9.569, 1.802, 4.698], [10.234, 5.554, 3.223], [0.307, 10.544, 9.327], [1.912, 5.752, 5.061], [3.947, 10.267, 10.479], [6.39, 1.429, 8.98], [6.73, 8.462, 4.998], [5.092, 7.19, 9.513], [7.929, 4.002, 3.524], [2.899, 4.732, 9.389], [9.222, 10.343, 1.042], [3.81, 6.23, 7.11], [5.785, 2.62, 3.026], [9.8, 4.721, 6.025], [5.301, 7.033, 1.398], [7.624, 0.384, 3.614], [4.481, 8.637, 6.574], [9.319, 2.219, 7.475], [3.087, 4.066, 2.978], [4.033, 2.269, 7.576], [7.787, 7.495, 7.6], [6.663, 1.146, 1.063], [4.139, 7.319, 3.864], [7.785, 6.628, 10.377], [3.794, 0.97, 2.167], [1.479, 3.056, 6.655], [0.131, 5.485, 0.008], [6.674, 0.061, 6.408]], "Sn": [[3.079, 7.41, 5.642], [4.041, 5.724, 2.381], [2.388, 3.647, 4.832], [6.142, 7.592, 3.301], [9.759, 3.726, 4.225], [10.719, 3.634, 7.75], [7.494, 2.884, 1.836], [6.161, 4.071, 4.694], [5.75, 0.436, 2.779]], "Zn": [[5.794, 1.694, 6.974], [4.027, 2.835, 1.668], [7.834, 9.08, 1.426], [8.32, 8.684, 6.114], [8.127, 5.421, 7.148]]}}, "structure_relaxed_by_dft": {"cubic_cell_side_angstrom": 10.9, "positions_angstrom": {"Ga": [[2.328, 1.281, 6.722], [1.808, 8.142, 2.609], [2.196, 3.279, 10.183], [2.782, 0.146, 0.761], [8.026, 1.004, 5.403], [0.154, 9.7, 5.252], [9.745, 7.307, 3.2], [5.533, 9.766, 5.653], [8.143, 8.247, 9.311], [9.459, 5.96, 10.147]], "In": [[4.164, 4.316, 7.682], [9.937, 0.283, 7.85], [9.653, 0.534, 2.873], [1.84, 9.468, 8.32], [2.593, 10.816, 3.694], [4.905, 8.579, 0.106], [5.947, 5.529, 10.558], [0.878, 4.828, 1.984], [7.641, 0.203, 10.287], [0.02, 9.265, 0.112], [0.222, 6.415, 6.116], [7.657, 3.124, 9.152], [5.675, 7.038, 7.447], [1.579, 6.338, 9.538], [10.741, 1.839, 0.157], [4.393, 0.915, 9.193]], "O": [[2.702, 1.585, 4.925], [5.846, 5.512, 3.308], [0.435, 10.624, 3.683], [6.618, 5.558, 6.008], [0.714, 2.633, 9.225], [1.896, 8.712, 4.459], [6.982, 2.622, 5.812], [2.236, 6.473, 1.889], [9.468, 2.427, 1.924], [0.722, 3.428, 3.698], [1.492, 7.936, 6.93], [9.275, 10.315, 5.9], [8.452, 10.0, 8.673], [1.871, 8.265, 10.08], [4.285, 3.953, 5.505], [8.038, 7.586, 2.636], [10.056, 7.92, 5.02], [4.495, 4.492, 0.801], [8.957, 1.765, 10.091], [4.643, 10.624, 4.331], [6.908, 9.143, 10.538], [2.847, 9.479, 1.952], [0.944, 0.239, 0.931], [0.026, 8.165, 2.05], [5.961, 9.39, 2.183], [3.22, 10.858, 7.737], [3.306, 1.876, 10.646], [1.348, 3.15, 0.918], [9.065, 4.682, 8.71], [0.887, 10.797, 6.63], [9.949, 7.781, 9.749], [7.387, 4.006, 0.236], [6.073, 4.51, 8.621], [0.525, 5.51, 7.953], [9.565, 1.808, 4.693], [10.212, 5.544, 3.205], [0.334, 10.521, 9.323], [1.891, 5.744, 5.043], [3.92, 10.228, 10.425], [6.381, 1.422, 8.97], [6.701, 8.44, 5.013], [5.076, 7.158, 9.466], [7.912, 4.002, 3.513], [2.905, 4.731, 9.373], [9.191, 10.317, 1.04], [3.791, 6.217, 7.083], [5.772, 2.615, 3.035], [9.778, 4.708, 6.007], [5.29, 7.017, 1.38], [7.608, 0.391, 3.631], [4.453, 8.623, 6.578], [9.273, 2.216, 7.461], [3.093, 4.06, 2.975], [4.004, 2.272, 7.585], [7.784, 7.473, 7.584], [6.656, 1.145, 1.069], [4.109, 7.307, 3.853], [7.768, 6.614, 10.369], [3.798, 0.964, 2.156], [1.469, 3.055, 6.639], [0.135, 5.456, 0.019], [6.65, 0.078, 6.42]], "Sn": [[3.058, 7.4, 5.632], [4.043, 5.707, 2.362], [2.385, 3.644, 4.823], [6.11, 7.591, 3.3], [9.745, 3.723, 4.201], [10.693, 3.628, 7.722], [7.47, 2.892, 1.83], [6.151, 4.068, 4.683], [5.743, 0.44, 2.785]], "Zn": [[5.754, 1.716, 6.944], [4.0, 2.822, 1.651], [7.808, 9.037, 1.41], [8.31, 8.669, 6.1], [8.111, 5.411, 7.133]]}}, "run_times": ["r²SCAN response to a field in our DFT code, 4 runs (100 to 102 atoms): 26 to 31 s each on one H100."]}